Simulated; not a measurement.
{"formula": "SrTiO3", "space_group": "Pm-3m", "property": "large polarons", "method": {"name": "r²SCAN, by Fröhlich's model and Feynman's solution of it, from the band masses, the Born charges and the vibrations at Γ", "program": "dft", "known_error": "In our tests on six simple semiconductors and halides, the electrons' coupling lay within 20% of the value that follows from measurements in five (listed by Devreese, arXiv:cond-mat/0004497) and was half of it in CuCl (whose measured phonon we took from memory), and holes, edges of d or f bands and compounds of Pb, Bi or Po weren't tested."}, "notes": ["Masses are in electron masses, at the polar phonons' energy from each band edge, and α is the Fröhlich coupling. The model leaves out short-range forces, which can trap a carrier whatever its α.", "The remaining notes are on the crystal's structure and ground state.", "The gap in r²SCAN is typically 20 to 30% too narrow, by our tests."], "caution": "Some of these results are doubtful; see the notes after them.", "values": {"electron_frohlich_coupling": null, "electron_polaron_binding_meV": null, "electron_polaron_mass_m_e": null, "hole_frohlich_coupling": null, "hole_polaron_binding_meV": null, "hole_polaron_mass_m_e": null, "mean_longitudinal_polar_phonon_meV": null}, "structure": {"cell": {"a": 3.907}, "sites": [["Sr", "1a", 0, 0, 0], ["Ti", "1b", 0.5, 0.5, 0.5], ["O", "3c", 0, 0.5, 0.5]], "relaxed_in": "r²SCAN", "starting_structure": "a measured one from the Crystallography Open Database"}, "ground_state": {"method": "r²SCAN", "program": "dft", "energy_above_hull_meV_per_atom": 0, "magnetic_order": "none"}, "notes_on_the_results": {"notes": ["A vibration at Γ is imaginary, at 87i cm⁻¹, so the crystal would distort. That vibration's kinetic energy is 67% O and 28% Ti.", "ε∞ is 5.64. What follows is for the undistorted crystal, and leaves out any vibration that stays imaginary with the long wave's own field. By the others, 1/ε∞ − 1/ε₀, as a mean over directions, is 0.180, which is over 1/ε∞, as it can be only in an unstable crystal. The longitudinal polar modes that screen most lie between 58 and 96 meV. Of all this, only ε∞ counts as a value.", "Electrons, at Γ: the conductivity mass is 0.68, and α uses ⟨√m⟩² = 0.79, over 3 bands. Summed over the polar modes, α is 2.02, and with a mean phonon of 87 meV the length √(ħ/2mω) is 7.4 Å. The polaron is bound by 180 meV, and its mass is 1.0. The bands' mixing, which is left out, would make the polaron heavier. By direction and band, the masses run from about 0.42 to 5.2 or more, so one mass stands for them only roughly. None of these numbers for the electrons counts as a value, since the crystal would distort.", "Holes, at R: the conductivity mass is 1.8, and α uses ⟨√m⟩² = 1.7, over 3 bands. Summed over the polar modes, α is 2.93, and with a mean phonon of 87 meV the length √(ħ/2mω) is 5.1 Å. The polaron is bound by 265 meV, and its mass is 3.4. The bands' mixing, which is left out, would make the polaron heavier. By direction and band, the masses run from about 0.81 to 11 or more, so one mass stands for them only roughly. So heavy a carrier, with so short a length, may really be a small polaron, which this model doesn't describe. None of these numbers for the holes counts as a value, since the crystal would distort."]}, "run_times": {"this_property": ["r²SCAN DFPT Γ-point phonons, permittivity and Born charges with their ground state (5 atoms, 256 k-points, 256-point k-mesh for the field's response in a reduced basis): 59 s on 4 vCPUs (Intel Xeon).", "r²SCAN single point with band energies, 2 runs (5 atoms, 128 k-points, bands at 49 k-points): 2 to 4 s each on 4 vCPUs (AMD EPYC).", "Together these used 4.3 vCPU-minutes."]}}